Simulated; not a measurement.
{"formula": "CrRhP", "space_group": "Pnma", "property": "magnetic moments under pressure", "method": {"name": "r²SCAN, from cells of slightly less and more volume with the shape and atoms relaxed, at 0 K", "program": "dft", "known_error": "In our tests of r²SCAN on three strongly magnetic metals, the net moment's fall with pressure was within 12% of the measured one in two of them, but three times too small in YFe₂, and in 29 crystals whose d ln m/d ln V was 1 or more, another meta-GGA found no magnetic order in half, and typically differed by a factor of two in the rest."}, "notes": ["r²SCAN can give V, Cr or Mn moments that are too large, or that the real metal lacks, and may then make it far too soft. In one test, on ten metals in which a third or more of the atoms were of those elements and had at least 1 μB, three bulk moduli were 24 to 43% below the measured ones, and the rest within 18%.", "The remaining notes are on the crystal's structure and ground state.", "r²SCAN can give a metal moments that are too large, or that the real one lacks, and can choose the wrong order.", "r²SCAN's large moments on Cr made several metals' volumes over 5% too large in our tests."], "caution": "The crystal's structure or ground state is in some doubt; see the notes after the results.", "values": {"log_moment_slope_with_log_volume": 0.8, "hydrostatic_bulk_modulus_GPa": 179}, "structure": {"cell": {"a": 6.184, "b": 3.674, "c": 7.107}, "sites": [["Cr", "4c", 0.0239, 0.25, 0.1612], ["Rh", "4c", 0.1516, 0.25, 0.5701], ["P", "4c", 0.2687, 0.25, 0.8747]], "relaxed_in": "r²SCAN", "starting_structure": "a calculated one from the Open Quantum Materials Database"}, "ground_state": {"method": "r²SCAN", "program": "dft", "energy_above_hull_meV_per_atom": 0, "magnetic_order": "antiferromagnetic"}, "notes_on_the_results": {"notes": ["With 2% less and more volume (steps of 0.02 in ln V), and the shape and atoms relaxed, in the same magnetic order, the pressure changes by +3.75 and −3.41 GPa, which is a bulk modulus of 179 GPa. Each 1% of volume changes a by 0.41%, b by 0.33% and c by 0.26%.", "The integral of the spin density's size, which is 1.26 μB per atom, changes by −1.64% when squeezed and by +1.58% when stretched, so d ln m/d ln V is 0.80.", "The remaining notes are on the crystal's structure and ground state.", "In its magnetic order, a distortion shifts atoms by up to 0.03 Å, which is averaged out in the structure that is given.", "The ground state's bands, in r²SCAN, touch or overlap only slightly, and that functional can close a real gap."]}, "run_times": {"this_property": ["r²SCAN relaxation in a fixed cell, 7 runs (24 atoms, 294 k-points, spin-polarised): from 75 s (2 steps) to 3.5 min (5 steps) on 16 vCPUs (Intel Xeon), summing to 14 min."]}}